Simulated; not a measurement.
{"material": "amorphous Si₀.₇Mg₀.₃O₁.₀₃N₀.₄₄ on monolayer MoS₂", "family": "amorphous insulators on monolayer channels", "design": {"channel": "MoS2", "host": "Si", "guest": "Mg", "share": 0.3, "nitrogen": 0.3}, "what": "one cell of amorphous Si₀.₇Mg₀.₃O₁.₀₃N₀.₄₄", "formula": "Mg15N22O52Si35", "method": "Quenched from the melt with the learned potential PET-MAD, which also gave the vibrations, and relaxed with its cell in r²SCAN (our DFT code). The gap with vibrations is from one snapshot, so its difference from the gap at rest is noisy. A gap is at Γ. It passes over one filled level for every 20 anions, and up to as many empty ones that are spread over fewer than ten atoms. The optical permittivity is from r²SCAN in VASP.", "check_against_measurements": {"summary": "This method failed its check, against 20 barriers for holes by photoemission on MoS₂ and WS₂ of one or more layers. A change of insulator was 1.31 eV off (root mean square), where 0.5 was allowed and predicting no change gives 1.28. The values were 1.0 eV off, and the worst, one each of TiO₂ and ZnO, 2.5 eV. Three changes of channel on silica were 0.95 eV off, against 0.57. Six conduction edges by internal photoemission were from 0.4 eV too low to 1.4 eV too high. These figures are from before hydrogen was tethered to the anions in the melt. The channel's gap, which the barrier for electrons subtracts, is unchecked, as are the density, the permittivity and the bonds.", "properties": {}}, "caveats": ["By our own rule, a cell is partly crystallised if its cations' strongest Bragg peak is over half a perfect crystal's. Glassy ones have 0.15 to 0.4 of it, and some lie between.", "The hybrid's gaps of these glasses can miss those of real films by about 2 eV either way. Silica's is 9.9 eV against a measured 8.9 (Afanas'ev and Stesmans, 2000)."], "quench_ps": 13.8, "partly_crystallised": false, "density_g_cm3": 2.667, "optical_permittivity_zz": 2.774, "gap_ev": {"r2scan": 3.719, "hse06": 4.654, "dielectric_dependent_pbe0": 6.375, "dielectric_dependent_pbe0_with_vibrations": 6.121}, "cations": {"Mg": {"anions_around": 4.467, "median_bond_angstrom": 2.07}, "Si": {"anions_around": 4.029, "median_bond_angstrom": 1.668}}, "largest_force_left_ev_angstrom": 0.051, "structure_from_learned_potential": {"lattice_angstrom": [[11.599, 0.0, 0.0], [0.0, 11.599, 0.0], [0.0, 0.0, 11.599]], "sites_fractional": [["O", 0.4224, 0.6614, 0.9654], ["O", 0.4995, 0.7759, 0.6071], ["Si", 0.8163, 0.1051, 0.0129], ["N", 0.2536, 0.2773, 0.0799], ["Si", 0.8066, 0.3207, 0.8596], ["O", 0.1745, 0.242, 0.3233], ["O", 0.9544, 0.2838, 0.2664], ["Mg", 0.0057, 0.0231, 0.4857], ["Mg", 0.1935, 0.0813, 0.2918], ["O", 0.2834, 0.9146, 0.7104], ["O", 0.9631, 0.6568, 0.526], ["O", 0.5008, 0.3575, 0.6757], ["Si", 0.4123, 0.3639, 0.3489], ["Mg", 0.2359, 0.6463, 0.4632], ["O", 0.7116, 0.0066, 0.0389], ["Mg", 0.0671, 0.61, 0.1618], ["O", 0.4655, 0.6384, 0.4305], ["Si", 0.756, 0.526, 0.0138], ["O", 0.5324, 0.8471, 0.3893], ["Mg", 0.2252, 0.0676, 0.7828], ["N", 0.6646, 0.6355, 0.272], ["O", 0.0449, 0.394, 0.4306], ["O", 0.7489, 0.1993, 0.9331], ["Si", 0.0003, 0.9736, 0.0821], ["O", 0.3013, 0.2519, 0.6791], ["O", 0.3195, 0.4337, 0.2724], ["Mg", 0.7197, 0.4098, 0.5099], ["O", 0.883, 0.2322, 0.7751], ["N", 0.7207, 0.9311, 0.2811], ["N", 0.229, 0.6978, 0.1109], ["O", 0.9064, 0.0719, 0.3317], ["Mg", 0.6481, 0.9137, 0.8968], ["Si", 0.0813, 0.3369, 0.3072], ["O", 0.536, 0.0563, 0.3056], ["O", 0.9233, 0.3999, 0.8889], ["O", 0.2448, 0.9003, 0.2474], ["Mg", 0.1374, 0.1675, 0.9951], ["Si", 0.9604, 0.5359, 0.884], ["O", 0.6207, 0.2421, 0.1808], ["N", 0.957, 0.1831, 0.5577], ["Si", 0.5467, 0.6223, 0.9131], ["O", 0.631, 0.9342, 0.7246], ["Si", 0.7823, 0.7214, 0.838], ["Si", 0.3571, 0.6333, 0.0947], ["N", 0.4506, 0.11, 0.0917], ["O", 0.0501, 0.8005, 0.6776], ["Si", 0.625, 0.1637, 0.5228], ["O", 0.1017, 0.9547, 0.8152], ["Si", 0.6114, 0.96, 0.371], ["O", 0.8081, 0.8468, 0.8914], ["Si", 0.1303, 0.5073, 0.6908], ["O", 0.4607, 0.2998, 0.9546], ["Si", 0.2009, 0.8658, 0.3836], ["Si", 0.8559, 0.1625, 0.6597], ["O", 0.8775, 0.4054, 0.5642], ["O", 0.5372, 0.5217, 0.8199], ["N", 0.7067, 0.1619, 0.645], ["N", 0.926, 0.6332, 0.3038], ["N", 0.0133, 0.5785, 0.75], ["Si", 0.5989, 0.4428, 0.7222], ["Si", 0.9924, 0.3242, 0.5559], ["O", 0.0498, 0.5651, 0.9878], ["N", 0.1628, 0.9906, 0.4358], ["O", 0.486, 0.174, 0.5532], ["N", 0.3047, 0.1001, 0.9332], ["Si", 0.6045, 0.6818, 0.1444], ["Si", 0.7989, 0.5705, 0.269], ["O", 0.6406, 0.5226, 0.6143], ["N", 0.9188, 0.8641, 0.4192], ["N", 0.83, 0.6043, 0.914], ["Si", 0.5123, 0.1586, 0.2138], ["Si", 0.7067, 0.0107, 0.64], ["O", 0.2117, 0.4489, 0.7994], ["Mg", 0.9283, 0.514, 0.4448], ["Si", 0.9501, 0.1503, 0.2212], ["Si", 0.7424, 0.908, 0.1388], ["N", 0.0956, 0.3688, 0.6475], ["O", 0.8202, 0.5207, 0.1381], ["O", 0.3762, 0.3581, 0.4838], ["O", 0.3186, 0.8, 0.4547], ["Si", 0.2521, 0.4005, 0.1498], ["O", 0.8343, 0.1668, 0.1404], ["O", 0.3384, 0.8938, 0.052], ["Mg", 0.9359, 0.9453, 0.8204], ["Si", 0.5272, 0.5874, 0.3145], ["O", 0.1399, 0.2156, 0.8281], ["Si", 0.4121, 0.285, 0.5985], ["Si", 0.3666, 0.2147, 0.0088], ["O", 0.4274, 0.2393, 0.2928], ["N", 0.1248, 0.7389, 0.3707], ["O", 0.7838, 0.4564, 0.3534], ["Si", 0.2274, 0.843, 0.1181], ["O", 0.6284, 0.7203, 0.84], ["N", 0.655, 0.0171, 0.4985], ["N", 0.9376, 0.0441, 0.9672], ["O", 0.6518, 0.8066, 0.0968], ["N", 0.4663, 0.6502, 0.1926], ["O", 0.7102, 0.3734, 0.7681], ["O", 0.4862, 0.9477, 0.8993], ["N", 0.8179, 0.716, 0.6983], ["Si", 0.454, 0.7734, 0.4762], ["Mg", 0.2032, 0.6043, 0.9258], ["Mg", 0.4503, 0.8937, 0.7336], ["N", 0.8906, 0.9046, 0.1602], ["Si", 0.1678, 0.8432, 0.759], ["N", 0.6265, 0.5909, 0.0313], ["O", 0.2018, 0.5783, 0.6008], ["O", 0.2088, 0.7348, 0.8306], ["O", 0.1182, 0.4352, 0.2057], ["N", 0.063, 0.0882, 0.1568], ["O", 0.6689, 0.263, 0.4356], ["O", 0.3052, 0.5027, 0.0651], ["Mg", 0.7447, 0.2956, 0.283], ["Mg", 0.6098, 0.2783, 0.014], ["O", 0.5273, 0.4484, 0.3356], ["O", 0.8497, 0.0115, 0.6772], ["Mg", 0.6464, 0.6923, 0.6483], ["Si", 0.9823, 0.7355, 0.3996], ["Si", 0.9588, 0.692, 0.6652], ["Si", 0.8665, 0.9339, 0.3084], ["Si", 0.3986, 0.0053, 0.9933], ["Si", 0.1877, 0.313, 0.7462], ["O", 0.7304, 0.3944, 0.9767], ["O", 0.1043, 0.8824, 0.0601]]}, "structure_after_r2scan": {"lattice_angstrom": [[11.401, -0.183, 0.133], [-0.183, 11.722, 0.068], [0.133, 0.068, 11.596]], "sites_fractional": [["O", 0.4222, 0.6631, 0.9661], ["O", 0.501, 0.7711, 0.6094], ["Si", 0.8212, 0.1058, 0.0128], ["N", 0.2527, 0.2791, 0.0762], ["Si", 0.8061, 0.3219, 0.8581], ["O", 0.1678, 0.2423, 0.3222], ["O", 0.9465, 0.2806, 0.2717], ["Mg", 0.0005, 0.0235, 0.4883], ["Mg", 0.1951, 0.0844, 0.2928], ["O", 0.2918, 0.9202, 0.709], ["O", 0.9602, 0.655, 0.5232], ["O", 0.5045, 0.3622, 0.6635], ["Si", 0.4052, 0.3613, 0.3469], ["Mg", 0.2351, 0.6509, 0.457], ["O", 0.7139, 0.0049, 0.0372], ["Mg", 0.0639, 0.6084, 0.1537], ["O", 0.4518, 0.6391, 0.4306], ["Si", 0.7548, 0.5233, 0.0148], ["O", 0.5316, 0.8446, 0.3907], ["Mg", 0.2268, 0.0668, 0.7834], ["N", 0.662, 0.6351, 0.2723], ["O", 0.047, 0.3981, 0.4279], ["O", 0.7534, 0.1994, 0.936], ["Si", 0.0042, 0.9753, 0.0843], ["O", 0.3002, 0.2516, 0.6833], ["O", 0.3168, 0.4305, 0.2671], ["Mg", 0.7155, 0.4114, 0.5143], ["O", 0.8816, 0.2361, 0.771], ["N", 0.7156, 0.9337, 0.2791], ["N", 0.2268, 0.7022, 0.1205], ["O", 0.9038, 0.0677, 0.3346], ["Mg", 0.6493, 0.9075, 0.8998], ["Si", 0.0769, 0.3367, 0.3066], ["O", 0.5286, 0.0566, 0.3091], ["O", 0.9258, 0.4007, 0.8859], ["O", 0.2495, 0.9072, 0.2519], ["Mg", 0.1348, 0.1675, 0.9956], ["Si", 0.9638, 0.5361, 0.8803], ["O", 0.6237, 0.2432, 0.1858], ["N", 0.9541, 0.1866, 0.5519], ["Si", 0.5464, 0.6177, 0.9148], ["O", 0.636, 0.9231, 0.7239], ["Si", 0.7884, 0.7209, 0.8409], ["Si", 0.3518, 0.6366, 0.0969], ["N", 0.4522, 0.1145, 0.0913], ["O", 0.0707, 0.7921, 0.6618], ["Si", 0.6225, 0.162, 0.5265], ["O", 0.1012, 0.9451, 0.809], ["Si", 0.6059, 0.9623, 0.3714], ["O", 0.8107, 0.8442, 0.8978], ["Si", 0.1333, 0.5045, 0.6851], ["O", 0.4651, 0.3006, 0.9508], ["Si", 0.2018, 0.8725, 0.3897], ["Si", 0.8541, 0.1642, 0.6585], ["O", 0.8766, 0.4057, 0.5636], ["O", 0.5316, 0.5173, 0.8236], ["N", 0.7027, 0.156, 0.6486], ["N", 0.9269, 0.6355, 0.3003], ["N", 0.0176, 0.5774, 0.7447], ["Si", 0.5987, 0.4453, 0.7245], ["Si", 0.9911, 0.3264, 0.5537], ["O", 0.0556, 0.5645, 0.9816], ["N", 0.1615, 0.9952, 0.4393], ["O", 0.4815, 0.1718, 0.5572], ["N", 0.3039, 0.0999, 0.9357], ["Si", 0.6037, 0.679, 0.1442], ["Si", 0.797, 0.5712, 0.269], ["O", 0.6483, 0.53, 0.6206], ["N", 0.9101, 0.86, 0.4202], ["N", 0.8334, 0.6029, 0.9139], ["Si", 0.5105, 0.159, 0.2167], ["Si", 0.7065, 0.008, 0.638], ["O", 0.2122, 0.4482, 0.7959], ["Mg", 0.9289, 0.5145, 0.4416], ["Si", 0.9493, 0.1483, 0.2246], ["Si", 0.7411, 0.9078, 0.1384], ["N", 0.0959, 0.3671, 0.6458], ["O", 0.818, 0.5192, 0.1391], ["O", 0.3673, 0.3498, 0.4818], ["O", 0.3165, 0.8069, 0.4644], ["Si", 0.2486, 0.4003, 0.1451], ["O", 0.8367, 0.163, 0.1403], ["O", 0.3454, 0.8946, 0.0553], ["Mg", 0.9347, 0.9486, 0.822], ["Si", 0.52, 0.5879, 0.3169], ["O", 0.1353, 0.2136, 0.8298], ["Si", 0.4105, 0.2838, 0.5966], ["Si", 0.3668, 0.216, 0.0075], ["O", 0.4221, 0.2387, 0.2916], ["N", 0.1245, 0.7468, 0.373], ["O", 0.7809, 0.459, 0.356], ["Si", 0.2304, 0.8459, 0.1258], ["O", 0.6317, 0.7155, 0.8405], ["N", 0.6515, 0.0179, 0.4984], ["N", 0.9455, 0.0469, 0.9681], ["O", 0.6507, 0.8049, 0.0953], ["N", 0.4623, 0.648, 0.1937], ["O", 0.7068, 0.372, 0.769], ["O", 0.4904, 0.9554, 0.8979], ["N", 0.8286, 0.7232, 0.7019], ["Si", 0.4509, 0.7722, 0.4812], ["Mg", 0.2139, 0.597, 0.9123], ["Mg", 0.4547, 0.8901, 0.736], ["N", 0.8901, 0.9037, 0.161], ["Si", 0.1752, 0.8407, 0.7526], ["N", 0.6249, 0.5876, 0.0329], ["O", 0.2098, 0.5739, 0.5936], ["O", 0.2177, 0.7354, 0.8262], ["O", 0.1127, 0.4319, 0.2009], ["N", 0.0645, 0.0896, 0.1597], ["O", 0.6693, 0.2633, 0.4404], ["O", 0.2978, 0.5079, 0.0622], ["Mg", 0.7482, 0.2992, 0.287], ["Mg", 0.6105, 0.2714, 0.0174], ["O", 0.5213, 0.4503, 0.3396], ["O", 0.852, 0.0139, 0.6753], ["Mg", 0.6541, 0.6984, 0.6502], ["Si", 0.9797, 0.7373, 0.398], ["Si", 0.9674, 0.6913, 0.6613], ["Si", 0.8624, 0.931, 0.3093], ["Si", 0.4007, 0.0092, 0.9935], ["Si", 0.1841, 0.3122, 0.7465], ["O", 0.7297, 0.3931, 0.9771], ["O", 0.1097, 0.8877, 0.0655]]}, "run_times": ["r²SCAN and HSE06 on the channel in our DFT code, 2 runs (3 to 12 atoms): 8 to 30 s each on 16 vCPUs (AMD EPYC, Intel Xeon).", "melt, quench and vibrations of the glass with PET-MAD, 6 runs (124 atoms): 2,067 to 3,829 s each on 4 vCPUs (AMD EPYC).", "r²SCAN relaxation of the glass in our DFT code, 6 runs (124 atoms): 126 to 551 s each on 16 vCPUs (AMD EPYC, Intel Xeon).", "levels of the glass in our DFT code, once with HSE06 and twice with dielectric-dependent PBE0, 6 runs (124 atoms): 183 to 362 s each on 16 vCPUs (AMD EPYC, Intel Xeon).", "melt and quench of the film with PET-MAD, 16 runs (150 atoms): 918 to 3,457 s each on 4 vCPUs (AMD EPYC, Intel Xeon).", "relaxation of the sheet on the film with PET-MAD and D3, 16 runs (186 atoms): 494 to 1,458 s each on 4 vCPUs (AMD EPYC).", "r²SCAN+rVV10 relaxation of the stack in our DFT code, 16 runs (186 atoms): 57 to 361 s each on 16 vCPUs (AMD EPYC, Intel Xeon)."]}